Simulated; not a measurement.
{"fragment": "cyclo[C(CHCH3)CHCHCHCH]", "formula": "C7H8", "face": "Mo(110)", "about": "Part of a network of reactions for the thermal atomic layer deposition of Mo on itself. The slab was cut from the crystal at rev-vdW-DF2's lattice (a = 3.149 Å), and is 6.7 Å thick, with its lowest 50% of atoms held. In rev-vdW-DF2's tests of this slab with Cl, CO and an adatom, a finer k-mesh than the energies' moved an energy of adsorption by up to 0.03 eV (1.5%), a wider cell (where the site was the same) by 0.02 eV (0.8%), and more held layers by 0.02 eV (0.9%), where the percentages are of those energies' mean size. ", "method": "Plane-wave PAW DFT. rev-vdW-DF2 made the structures and vibrations, from starts that learned potentials proposed, and r²SCAN+rVV10, optB88-vdW and RPBE are single points on those structures. optB88-vdW is close kin to rev-vdW-DF2, so their agreement shows little, and RPBE has no dispersion, so it binds large fragments too weakly. A star marks what is adsorbed. Each fragment is alone in its cell on a clean face, where a film that grows is crowded and rough. Energies are electronic, with no zero-point energy unless they say so. The slab is Mo64, with its lowest 32 atoms held, in a cell of 1.12 nm² by 25 Å, with a dipole correction. Its k-mesh is 2×2 shifted for structures and 3×3 for energies, which are extrapolated from a Gaussian smearing of 0.2 eV. Each energy had a search for lower electronic states. rev-vdW-DF2's also tested for a magnet, and the other methods have spin only where it found one. Free molecules and solids were relaxed in rev-vdW-DF2 too, in cells and meshes of their own, and each method has one cutoff for them and the slab. Atoms count as bonded within 1.22 times the sum of their covalent radii plus 0.1 Å, and hollows of different stacking aren't told apart. Wavenumbers are with the slab held still, so by the reduced mass the stretch of a bond to one of its atoms is too low, by up to about half where that atom is much the lighter.", "search": "The learned potential PET-MAD relaxed 112 starts, which were made by docking it at random sites. It then tried 96 changes to the lowest. Another learned potential relaxed 144 more starts. DFT relaxed 5 of the proposed structures.", "known_errors": ["Against 9 binding energies of H, O and small molecules on Ru, Rh and Ir, derived from measurements, the mean absolute error was 0.33 eV (29% of the mean size) in rev-vdW-DF2, 0.49 (43%) in r²SCAN+rVV10, 0.33 (29%) in optB88-vdW and 0.29 (25%) in RPBE. In rev-vdW-DF2, all of them were too strong. RPBE's error is mostly that of NH₃ and two alkanes, which it binds too weakly or not at all. In rev-vdW-DF2, 7 differences between them of over 0.2 eV (0.61 on average) were 25% off, and 100% had the right sign. So rev-vdW-DF2 missed our pass mark (0.2 eV and 25%, with differences under 50% off and 85% right in sign). Trends between faces are barely tested. No measured case had a halogen, a precursor or a large ligand, or was on Mo or a compound.", "A random 75 early fragments were searched again, about three times as hard and from another seed. In rev-vdW-DF2 that found a state over 0.1 eV lower (3% of a mean formation energy) in 6 of them, by at most 0.8 eV. The larger ones among them had had about 50 to 65 starts on PET-MAD, where later ones have 112."], "first_starts_that_became_something_else_on_PET-MAD": {"cyclo[C(CHCH3)CCHCHCH]* + H*": 4, "cyclo[C(CHCH3)CCCHCH]* + 2 H*": 1, "cyclo[C(CHCH3)CHCCHCH]* + H*": 1}, "adsorption_energy_eV": {"reaction": "cyclo[C(CHCH3)CHCHCHCH](g) → cyclo[C(CHCH3)CHCHCHCH]*", "rev-vdW-DF2": -3.71, "r²SCAN+rVV10": -4.12, "optB88-vdW": -3.5, "RPBE": -1.81, "range": "2.31 eV, 70% of their mean size (0.62 eV without RPBE)", "signs": "agree"}, "formation_energy_eV": {"reaction": "7 CH4(g) → cyclo[C(CHCH3)CHCHCHCH]* + 10 H2(g)", "rev-vdW-DF2": 4.57, "r²SCAN+rVV10": 5.22, "optB88-vdW": 4.72, "RPBE": 7.22, "range": "2.65 eV, 49% of their mean size (0.65 eV without RPBE)", "signs": "agree"}, "desorption": {"about": "Whole, by detailed balance with an ideal gas, assuming that every collision sticks with no barrier, on 15 sites a nm². It may react sooner. The adsorbate's atoms vibrate harmonically on a rigid slab, with imaginary modes and those under 50 cm⁻¹ raised to that, which understates the entropy of what is loosely bound.", "°C": [200, 300, 400], "rev-vdW-DF2_zero_point_change_on_adsorbing_eV": -0.08, "free_energy_of_adsorption_at_10_Pa_eV": {"rev-vdW-DF2": [-2.34, -2.04, -1.75], "r²SCAN+rVV10": [-2.75, -2.45, -2.15], "optB88-vdW": [-2.13, -1.83, -1.53], "RPBE": [-0.44, -0.14, 0.16]}, "log10_rate_constant_per_s": {"rev-vdW-DF2": [-21.0, -14.1, -9.2], "r²SCAN+rVV10": [-25.3, -17.6, -12.3], "optB88-vdW": [-18.8, -12.2, -7.6], "RPBE": [-0.7, 2.7, 5.0], "range": [24.6, 20.3, 17.3], "range_without_RPBE": [6.5, 5.4, 4.7]}}, "in_rev-vdW-DF2": {"bonded": "C to 2 Mo (×4); C to 1 Mo (×2)", "bonds_to_the_slab_Å": {"C5–Mo(s)": [2.34, 2.52], "C7–Mo(s)": [2.19], "C8–Mo(s)": [2.51, 2.54], "C10–Mo(s)": [2.46, 2.59], "C12–Mo(s)": [2.21], "C14–Mo(s)": [2.4, 2.67]}, "own_bonds_Å": {"C1–C5": 1.52, "C5–C7": 1.46, "C7–C8": 1.46, "C8–C10": 1.48, "C10–C12": 1.46, "C7–C14": 1.46, "C12–C14": 1.46}, "bader_charge_e": -1.11, "bader_charges_e": {"C1": 0.01, "C5": -0.27, "C7": -0.15, "C8": -0.22, "C10": -0.22, "C12": -0.2, "C14": -0.25}, "work_function_eV": {"clean": 4.84, "with_it": 3.99}, "d_band_centre_of_the_bonded_atoms_when_clean_eV": -0.21, "largest_move_of_a_slab_atom_Å": 0.13, "wavenumbers_cm-1": "84 114 139 193 208 224 230 250 331 393 426 568 597 631 651 734 750 799 847 882 922 933 937 962 1003 1013 1044 1116 1180 1224 1256 1282 1298 1346 1371 1378 1459 2702 2720 2814 2918 3006 3081 3090 3103", "poses_and_their_eV_above_it_on_the_structures_mesh": [["C to 2 Mo (×4); C to 1 Mo (×2)", 0.0], ["C to 2 Mo (×4); C to 1 Mo (×2)", 0.03], ["H to 1 Mo; C to 2 Mo (×2); C to 1 Mo (×3); C to 3 Mo", 0.06], ["C to 1 Mo (×3); C to 2 Mo (×3)", 0.07], ["C to 1 Mo (×4); H to 1 Mo; C to 2 Mo (×3)", 0.16]], "structure_Å": "C1 0.00 0.00 2.76; H2 -0.98 0.49 2.86; H3 0.70 0.72 2.27; H4 0.43 -0.12 3.77; C5 -0.09 -1.34 2.05; H6 0.82 -1.97 2.22; C7 -1.31 -2.12 2.21; C8 -2.67 -1.61 2.20; H9 -2.95 -0.64 2.62; C10 -3.59 -2.76 2.23; H11 -4.58 -2.70 2.69; C12 -2.79 -3.98 2.29; H13 -3.07 -4.87 2.85; C14 -1.42 -3.57 2.03; H15 -0.57 -4.24 2.27; Mo(s) 1.39 -1.72 0.04; Mo(s) -1.34 -1.61 0.08; Mo(s) -4.10 -1.65 0.10; Mo(s) -3.17 -4.20 0.12; Mo(s) -0.39 -4.33 0.00"}, "run_times": ["a search for a fragment's poses with the learned potential PET-MAD (79 atoms): 417 s on 16 vCPUs (AMD EPYC).", "relaxations with a learned potential, and not DFT (79 atoms): 32 s on one shared H100.", "rev-vdW-DF2 relaxation of a slab, 6 runs (64 to 79 atoms): 29 to 258 s each on 16 vCPUs (AMD EPYC, Intel Xeon).", "rev-vdW-DF2 single point on a slab, with a search for lower electronic states, 4 runs (64 to 79 atoms): 20 to 1,305 s each on 16 vCPUs (AMD EPYC, Intel Xeon).", "r²SCAN+rVV10 single point on a slab, with a search for lower electronic states, 2 runs (64 to 79 atoms): 136 to 166 s each on 16 vCPUs (AMD EPYC).", "optB88-vdW single point on a slab, with a search for lower electronic states, 2 runs (64 to 79 atoms): 41 to 224 s each on 16 vCPUs (AMD EPYC, Intel Xeon).", "RPBE single point on a slab, with a search for lower electronic states, 2 runs (64 to 79 atoms): 45 to 73 s each on 16 vCPUs (AMD EPYC).", "rev-vdW-DF2 force constants of an adsorbate by finite differences in the DFT code, 3 runs (79 atoms): 689 to 819 s each on 16 vCPUs (Intel Xeon)."]}